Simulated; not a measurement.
{"formula": "FrK2Au3Bi2", "space_group": "R-3m", "property": "lattice thermal conductivity", "of": {"temperature_K": 600}, "method": {"name": "the phonons' Boltzmann equation with three-phonon, four-phonon and isotope scattering, and wave-like tunnelling between branches, on forces from r²SCAN+rVV10", "program": "The DFT code, phono3py 4.13 and FourPhonon 1.3, with our own scripts for the force constants", "known_error": "In our tests near 300 K, some in PBEsol, crystals that were too anharmonic for this method or had imaginary modes came out at 0.3 to 4 times the measured value."}, "notes": ["The crystal is taken as perfectly ordered, and any mixing of its elements on one kind of site, as in a solid solution, would usually lower the conductivity, and greatly if their masses differ widely.", "Fr is taken as one isotope, and the defects that radioactive decay leaves in a real crystal, which lower its conductivity, are left out.", "Wavevectors q are in the reciprocal axes of the conventional cell.", "The vibrations are calculated without spin–orbit coupling, which can shift them with such heavy atoms.", "The remaining notes are on the crystal's structure and ground state.", "Nearly all the compounds of Fr from which the hull is built are copies of like elements' compounds, so a missing competing phase is likelier than usual.", "Without spin–orbit coupling, the gap in r²SCAN+rVV10 of a compound of Pb, Bi or Po can be far wider than the real one, as it is in PbTe and Bi₂Te₃.", "With spin–orbit coupling a gap in r²SCAN+rVV10 is usually too narrow, so it needn't be nearer the real one than the gap without."], "caution": "Some of these results are doubtful; see the notes after them.", "structure": {"cell": {"a": 6.359, "c": 22.23}, "sites": [["Fr", "3a", 0, 0, 0], ["K", "6c", 0, 0, 0.4233], ["Au", "9d", 0.5, 0, 0.5], ["Bi", "6c", 0, 0, 0.259]], "relaxed_in": "r²SCAN+rVV10", "starting_structure": "a guess, made by putting other elements into another crystal's structure, with its cell estimated from like compounds, by learned potentials and a fit to DFT's volumes"}, "values": {"conductivity_W_per_m_K": null}, "ground_state": {"method": "r²SCAN+rVV10", "program": "dft", "energy_above_hull_meV_per_atom": 0, "magnetic_order": "none"}, "notes_on_the_results": {"notes": ["The conductivity isn't settled, since in displacements as large as thermal motion's at 600 K the cubic forces are 39.3% of the harmonic ones, and we trust force constants of the lattice at rest only up to 30%. The fitted force constants give no imaginary phonon.", "Its phonons' widths are on average 45.5% of their frequencies, counting none as over 100%, where we trust this perturbation theory only up to 8%. Without four-phonon scattering, whose calculated rates are unsure once they are so high, the mean width would be 12.1%. The solution itself came to 0.14 W/(m K), as a mean over directions. That and the figures below may be far off, and count as no values. In our tests, crystals that were too anharmonic mostly came out at 0.4 to 0.9 times their measured conductivities, but CuI at 4 times. The force constants were fitted to the forces in 108 randomly displaced supercells, with Born charges found by perturbation theory with r²SCAN.", "By direction, the solution came to 0.12 W/(m K) in the plane of a and b, and 0.17 along c.", "The heat capacity is 1.27 MJ/(m³ K). In displacements as large as classical thermal motion's, the cubic forces are 39% of the harmonic ones. The strongest bonds set that figure, which says little of a loosely held atom. Over all the modes, most of which carry little heat, the phonons' widths are on average 45.5% of their frequencies, and would be 12.1% without four-phonon scattering. Four-phonon collisions make 53% of the scattering of those that carry the heat.", "Half of the heat is carried by phonons below 46 cm⁻¹, and nine tenths below 140, in a spectrum that reaches 167 and whose widest gap runs from 53 to 71. Half is carried by free paths of over 0.28 nm, in modes that hold 3.6% of the heat capacity. Half is carried by phonons that are faster than 0.78 km/s, and half by those that live longer than 0.44 ps. These medians follow whichever modes still carry the heat, so more scattering can raise them.", "By frequency, in steps of 20 cm⁻¹ from zero, the shares of the heat are 42, 3, 9, 4, 14, 13, 4 and 8%, with 2% above 160. By branch, counted from the lowest at each wavevector, the first 6 carry 14, 21, 8, 0, 0 and 0%, and the other 18 together 56%.", "These are the 8 modes with the largest shares of the heat on this mesh of 1,521 wavevectors, each with its number of equivalent wavevectors, its frequency, speed and lifetime, and their joint share: branch 2 at q = (1/13, 0, 0), ×6, 7 cm⁻¹, 1.4 km/s, 8.0 ps, 6.2%; branch 2 at q = (0, 0, 1/3), ×2, 7 cm⁻¹, 1.4 km/s, 9.9 ps, 3.1%; branch 1 at q = (0, 0, 1/3), ×2, 7 cm⁻¹, 1.4 km/s, 9.9 ps, 3.1%; branch 3 at q = (0, 0, 1/3), ×2, 10 cm⁻¹, 1.9 km/s, 4.8 ps, 3.0%; branch 3 at q = (1/13, 0, 0), ×6, 9 cm⁻¹, 1.9 km/s, 1.7 ps, 2.4%; branch 2 at q = (1/13, 0, 1/3), ×6, 9 cm⁻¹, 1.3 km/s, 3.2 ps, 1.9%; branch 1 at q = (1/13, 0, 0), ×6, 5 cm⁻¹, 1.00 km/s, 4.8 ps, 1.9%; branch 2 at q = (0, 1/13, 1/3), ×6, 8 cm⁻¹, 1.2 km/s, 3.0 ps, 1.6%. The modes nearest Γ also stand for the longer waves that the mesh misses, so their shares, and those of the lowest frequencies, depend on the mesh. The four-phonon rates are sampled at random, so the lifetime and share of a mode that is scattered mostly that way can be far off.", "It would be 62% higher without four-phonon scattering, the same with one isotope of each element, and the same by relaxation times. Tunnelling between modes gives 80% of it, or 0.11 W/(m K), which is left out of the shares of the heat above. Our own correction for the longest sound waves, which phono3py's mesh samples poorly, gives 2% of the conductivity. In grains of 100 nm, whose walls scatter every phonon, it is 0.13 W/(m K), or 93% as much. That includes 0.11 W/(m K) of tunnelling, which was calculated again with the walls' scattering added to the modes' widths. Of the heat in those grains, tunnelling aside, half is carried below 48 cm⁻¹ and nine tenths below 141, and the lowest three branches carry 42%. With tunnelling, the conductivity within such a grain is 0.12 W/(m K) along a, 0.12 along b and 0.17 along c. Tunnelling isn't calculated again for the mean values without four-phonon scattering and with one isotope of each element, but is held at 0.11 W/(m K).", "By the fitted force constants, the lowest optical mode at Γ is 27 cm⁻¹, with 98% of its kinetic energy on Au; and the lowest mode of the waves that double the cell, at q = (1/2, 0, 1/2), is 16 cm⁻¹, moving the atoms mostly perpendicular to c, with 64% of its kinetic energy on Au and 29% on Bi. Under 40 cm⁻¹ the fit can be off by tens of cm⁻¹, and can hide a weak instability. A mode can be low because its atoms are heavy, so these shares needn't show which atom is held most loosely.", "At 600 K its phonons are strongly damped. Heat then also shifts their frequencies, which is left out, and can change the value by a third or more.", "A separate calculation of its harmonic spectrum, by frozen waves, found no imaginary mode at its own wavevectors."]}, "run_times": {"this_property": ["Drawing of randomly displaced supercells: 1 s on 4 vCPUs (Intel Xeon).", "r²SCAN+rVV10 single point, 100 runs: from 45 s (24 atoms, 12 k-points) to 6.2 min (40 atoms, 6 k-points) on 16 vCPUs, summing to 2.7 h.", "r²SCAN+rVV10 single point, 12 runs (24 atoms): from 2.8 min (6 k-points) to 3.6 min (2×2×2 k-mesh) on 4 vCPUs (Intel Xeon), summing to 38 min.", "r²SCAN DFPT permittivity and Born charges with their ground state (8 atoms, 108 k-points, 600-point k-mesh for the field's response in a reduced basis): 7.2 min on 16 vCPUs (Intel Xeon).", "phono3py and FourPhonon, phonon Boltzmann transport with three-phonon scattering and randomly sampled four-phonon processes, after a fit of force constants to given forces (8 atoms, 1,521 three-phonon q-points): 3.5 min on 16 vCPUs (AMD EPYC).", "Together these used 49 vCPU-hours."]}}